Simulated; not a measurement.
{"step": "H2* + F* → HF* + H*", "face": "Pt(111)", "about": "Part of a network of reactions for the thermal atomic layer deposition of Pt on itself. The slab was cut from the crystal at rev-vdW-DF2's lattice (a = 3.954 Å), and is 6.8 Å thick, with its lowest 50% of atoms held. In rev-vdW-DF2's tests of this slab with Cl, CO and an adatom, a finer k-mesh than the energies' moved an energy of adsorption by up to 0.02 eV (1.5%), a wider cell (where the site was the same) by 0.03 eV (1.7%), and more held layers by 0.04 eV (2.7%), where the percentages are of those energies' mean size.", "method": "Plane-wave PAW DFT in our DFT code. rev-vdW-DF2 made the structures and vibrations, from starts that learned potentials proposed, and r²SCAN+rVV10, optB88-vdW and RPBE are single points on those structures. optB88-vdW is close kin to rev-vdW-DF2, so their agreement shows little, and RPBE has no dispersion, so it binds large fragments too weakly. A star marks what is adsorbed. Each fragment is alone in its cell on a clean face, where a film that grows is crowded and rough. Energies are electronic, with no zero-point energy unless they say so. The slab is Pt76, with its lowest 38 atoms held, in a cell of 1.29 nm² by 22.5 Å, with a dipole correction. Its k-mesh is 2×2 shifted for structures and 3×3 shifted for energies, which are extrapolated from a Gaussian smearing of 0.2 eV. Each energy had a search for lower electronic states. rev-vdW-DF2's also tested for a magnet, and the other methods have spin only where it found one. Reactants and products are each at their lowest found, and apart, from runs that aren't among those timed here. For a metal complex that any cycle doses, a whole silane, H2, O2, O3 and N2O, that is only among the forms in which it lands from the gas.", "search": "The learned potential PET-MAD began 36 scans and 80 guesses with the bonds half made, and refined the lowest.", "known_errors": ["Against 9 binding energies of H, O and small molecules on Ru, Rh and Ir, derived from measurements, the mean absolute error was 0.33 eV (29% of the mean size) in rev-vdW-DF2, 0.49 (43%) in r²SCAN+rVV10, 0.33 (29%) in optB88-vdW and 0.29 (25%) in RPBE. In rev-vdW-DF2, all of them were too strong. RPBE's error is mostly that of NH₃ and two alkanes, which it binds too weakly or not at all. In rev-vdW-DF2, 7 differences between them of over 0.2 eV (0.61 on average) were 25% off, and 100% had the right sign. So rev-vdW-DF2 missed our pass mark (0.2 eV and 25%, with differences under 50% off and 85% right in sign). Trends between faces are barely tested. No measured case had a halogen, a precursor or a large ligand, or was on Mo or a compound.", "A random 162 steps were searched again on PET-MAD alone, about three times as hard and from another seed. In rev-vdW-DF2 its top was over 0.1 eV lower (about 14% of a typical barrier) in 24, and that much higher in 11. Only 10 of the lower ones were converged saddles that lead to the products, and those were at most 0.5 eV lower.", "As a test of the program alone, VASP made r²SCAN+rVV10 single points on the same structures for 1099 steps of smaller fragments without spin. Its barriers differed from our DFT code's by a mean 0.004 eV (0.6% of their mean size), and by at most 0.03."], "outcome": "Its barrier is unknown, which doesn't show that the step is slow. The search with the potential found no path from these reactants to these products.", "reaction_energy_eV": {"rev-vdW-DF2": -1.35, "r²SCAN+rVV10": -1.43, "optB88-vdW": -1.22, "RPBE": -1.39, "range": "0.21 eV, 16% of their mean size (0.21 eV without RPBE)", "signs": "agree"}, "run_times": ["a search for a fragment's poses with the learned potential PET-MAD (78 atoms): 209 s on 16 vCPUs (Intel Xeon).", "a search for a step's saddles with the learned potential PET-MAD (79 atoms): 2,529 s on 16 vCPUs (AMD EPYC)."]}